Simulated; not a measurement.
{"formula": "Rb2SnAs2", "space_group": "Ibam", "property": "band gap", "method": {"name": "HSE06, without phonons or spin–orbit coupling, but for the values that name the coupling", "program": "dft", "known_error": "In our tests on 150 semiconductors to which it gave 1 to 4 eV, HSE06 missed the measured gap by 0.3 eV on average, and was up to about 1 eV too narrow in ionic ones."}, "notes": ["The change that spin–orbit coupling makes to the gap is from HSE06 made self-consistent with it.", "Coordinates of k are in the reciprocal axes of the conventional cell."], "values": {"band_gap_eV": 1.58, "gap_type": "indirect", "valence_top_at": "zone-boundary point k = (0, 1, 0)", "conduction_bottom_at": "Γ", "least_direct_gap_eV": 1.87, "least_direct_gap_at": "Γ", "band_gap_with_spin_orbit_eV": 1.58, "least_direct_gap_with_spin_orbit_eV": 1.79}, "structure": {"cell": {"a": 7.422, "b": 14.014, "c": 6.904}, "sites": [["Rb", "8j", 0.1599, 0.3548, 0], ["Sn", "4a", 0, 0, 0.25], ["As", "8j", 0.1826, 0.104, 0]], "relaxed_in": "r²SCAN+rVV10", "starting_structure": "a measured one from the Crystallography Open Database"}, "ground_state": {"method": "r²SCAN+rVV10", "program": "dft", "energy_above_hull_meV_per_atom": 0, "band_gap_eV": 1.21, "band_gap_with_spin_orbit_eV": 1.22, "magnetic_order": "none"}, "run_times": {"this_property": ["HSE06 single point with band energies (10 atoms, 48 k-points, bands at 7 k-points): 33 s on 16 vCPUs (AMD EPYC).", "HSE06 single point (10 atoms, 16 k-points): 13 s on 16 vCPUs (AMD EPYC).", "HSE06+SOC single point (10 atoms, 16 k-points): 60 s on 16 vCPUs (AMD EPYC).", "Together these used 28 vCPU-minutes."]}}